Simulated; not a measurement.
{"reaction": "PH2(tBu) → PH(tBu) + H", "what": "Loss of H from (tert-butyl)phosphine as a radical, in the gas", "ligands": {"tBu": "tert-butyl"}, "about": "Each species is calculated as one uncharged molecule in vacuum, in its lowest form found, whatever its form in a real solid, liquid or vapour. Molecules are chosen to fill series, and some have never been made.", "method": {"program": "The DFT code, in Gaussian basis sets, with all electrons and scalar relativity (X2C).", "structures": "Shapes, conformers and spins were searched with the learned potential OrbMol-v2. The lowest few of each spin were then relaxed in PBE0-D3(BJ), which also gave the harmonic vibrations. That used x2c-TZVPPall on C and H, and the energies' basis on other atoms.", "energies": "Single points on those structures, each with a search for lower electronic states, in x2c-TZVPPall (quadruple zeta from K on) with added diffuse functions, and with no counterpoise correction. Open shells are unrestricted, and so is a singlet where that lowers it. Each species has the spin that is lowest in ωB97M-V, which is the main method. ωB97M(2) is a double hybrid.", "CCSD(T)": "On restricted Hartree–Fock orbitals, in x2c-TZVPPall, plus MP2's change on going to x2c-QZVPPall with added diffuse functions. Hf to Hg instead have cc-pwCVTZ-PP and cc-pwCVQZ-PP, with core potentials. The valence is correlated, with any shells just under it, and the rest is frozen. It isn't extrapolated to a complete basis.", "thermal_terms": "An ideal gas at 1 bar, of rigid rotors with PBE0-D3(BJ)'s unscaled harmonic vibrations. The entropy of modes under about 100 cm⁻¹ is damped by Grimme's formula. Only one conformer counts, so entropies and free energies of floppy molecules are rough. All the methods share these terms, and the spin–orbit shift.", "charges_and_bond_orders": "Intrinsic charges and spin populations come from the DFT code's own form of intrinsic atomic orbitals, and bond orders are Wiberg–Mayer indices in similar orbitals.", "spin_orbit_coupling": "Only degenerate radicals' first-order lowering is counted, from their PBE0 orbitals, or for a free atom from the DFT code's built-in PBE atom."}, "check_against_measurements": "On 36 measured main-group bond enthalpies (nearly all to H, halogens or alkyls, and none of them to Ga or In), ωB97M-V is off by a mean of 10 kJ/mol (3.1%), and passes the marks that were set beforehand. Its changes between like molecules are 18% off, and 40 of the 40 clear ones have the right sign. The other methods' mean errors are PBE0-D3(BJ) 4.7% on 39, r²SCAN-D4 5.4% on 39, ωB97M(2) 3.3%, CCSD(T) 3.3% on 38. Cases that the two ωB97M functionals were probably fitted to don't count for those.", "check_of_the_search": "Of 139 random reactions that were searched again, with 2.5 times the effort and other random starts, 0 of 263 species and 2 of 32 saddles came out over 4 kJ/mol lower. The largest fall in a barrier was 41 kJ/mol (13%). The reaction enthalpies moved by a mean of 0.1 kJ/mol (0.04%). That leaves out 1 whose repeat hadn't ended.", "products_less_reactants": {"enthalpy_at_298_K_kJ_per_mol": {"ωB97M-V": 344.5, "PBE0-D3(BJ)": 328.4, "r²SCAN-D4": 328.3, "ωB97M(2)": 343.9, "CCSD(T)": 340.3}, "agreement": "The 5 values agree on its sign. They span 16 kJ/mol, or 5% of ωB97M-V's.", "its_parts_kJ_per_mol": {"ωB97M-V electronic energy": 364.9, "spin–orbit shift": 0.0, "PBE0-D3(BJ) zero-point energy": -26.3, "heating to 298 K": 6.0}, "PBE0-D3(BJ)_entropy_at_298_K_J_per_mol_K": 119, "ωB97M-V_Gibbs_energy_at_1_bar_kJ_per_mol": {"298 K": 309, "500 K": 284, "700 K": 258}, "D3(BJ)_dispersion's_part_of_PBE0's_value_kJ_per_mol": 2.1}, "the_broken_bond_in_PBE0-D3(BJ)": {"ligand": "H", "distances_Å": {"P–H": 1.422}, "bond_order": 0.98, "relaxed_force_constant_N_per_m": 327, "ligand's_intrinsic_charge_e": -0.02, "ligand's_Bader_charge_e": -0.52, "electronic_energy_to_part_the_unrelaxed_fragments_kJ_per_mol": 350, "their_relaxation_afterwards_kJ_per_mol": {"the rest": -2, "the ligand": 0}}, "ceilings_on_the_rate": {"method": "A rough ceiling, as no path was searched: the equilibrium constant, times the rate at which the two products would rejoin if every collision of hard spheres 5 Å across did so, and at most kT/h. A barrier to rejoining, a change of spin or the need to line up makes the real rate lower, perhaps by powers of ten. It's the forward rate alone, in the high-pressure limit, so a small molecule at a reactor's pressure can be far slower, and a surface far faster. The rates aren't checked against measurements, and an error of 10 kJ/mol changes one 8-fold at 300 °C. The methods share their entropies, whose error can be tenfold too, and isn't in the spread.", "200 °C": {"log10_of_the_rate_per_s": {"ωB97M-V": -21.2, "PBE0-D3(BJ)": -19.4, "r²SCAN-D4": -19.4, "ωB97M(2)": -21.1, "CCSD(T)": -20.7}, "spread_across_methods_in_powers_of_ten": 1.8, "in_ωB97M-V": {"set_by": "the products' parting", "ΔH_kJ_per_mol": 347, "log10_of_the_prefactor_of_exp(−ΔH/RT)_per_s": 17.2}}, "300 °C": {"log10_of_the_rate_per_s": {"ωB97M-V": -14.5, "PBE0-D3(BJ)": -13.0, "r²SCAN-D4": -13.0, "ωB97M(2)": -14.4, "CCSD(T)": -14.1}, "spread_across_methods_in_powers_of_ten": 1.5, "in_ωB97M-V": {"set_by": "the products' parting", "ΔH_kJ_per_mol": 348, "log10_of_the_prefactor_of_exp(−ΔH/RT)_per_s": 17.2}}, "400 °C": {"log10_of_the_rate_per_s": {"ωB97M-V": -9.8, "PBE0-D3(BJ)": -8.6, "r²SCAN-D4": -8.6, "ωB97M(2)": -9.8, "CCSD(T)": -9.5}, "spread_across_methods_in_powers_of_ten": 1.3, "in_ωB97M-V": {"set_by": "the products' parting", "ΔH_kJ_per_mol": 349, "log10_of_the_prefactor_of_exp(−ΔH/RT)_per_s": 17.3}}}, "species": [{"species": "PH2(tBu)", "name": "(tert-butyl)phosphine", "formula": "C4H11P", "spin": "singlet", "starts_relaxed": {"by the learned potential": 24, "by DFT, until clearly higher": 1}, "in_PBE0-D3(BJ)": {"bonds_to_the_centre": [{"ligand": "H", "count": 2, "distances_Å": {"P–H": 1.422}, "bond_order": 0.98, "relaxed_force_constant_N_per_m": 327, "ligand's_intrinsic_charge_e": -0.02}, {"ligand": "tBu", "count": 1, "distances_Å": {"P–C": 1.873}, "bond_order": 0.95, "relaxed_force_constant_N_per_m": 247, "ligand's_intrinsic_charge_e": -0.12}], "angles_degrees": {"C–P–H": [97], "H–P–H": [93]}, "centre's_charge_e": {"intrinsic": 0.15, "Bader": 1.43}, "dipole_moment_D": 1.31, "highest_filled_level_eV": -7.04, "orbital_gap_eV": 6.76, "zero_point_energy_kJ_per_mol": 365.6, "entropy_at_298_K_J_per_mol_K": 341, "strongest_harmonic_infrared_bands_[cm⁻¹,km/mol]": [[2382, 55], [2392, 66], [3029, 58], [3105, 68], [3122, 57]], "atoms_Å": "P 0.000 0.000 0.000; H -0.574 -0.154 1.292; H 1.182 0.602 0.512; C -0.849 2.626 0.632; C -0.889 1.579 -0.472; C -0.212 2.119 -1.729; C -2.335 1.204 -0.786; H -1.380 3.530 0.316; H -1.325 2.260 1.544; H 0.177 2.906 0.877; H -0.732 3.017 -2.077; H -0.227 1.387 -2.539; H 0.829 2.390 -1.537; H -2.393 0.454 -1.577; H -2.845 0.808 0.095; H -2.886 2.089 -1.119"}}, {"species": "PH(tBu)", "name": "(tert-butyl)hydridophosphorus", "formula": "C4H10P", "spin": "doublet", "⟨S²⟩_in_ωB97M-V": 0.753, "starts_relaxed": {"by the learned potential": 24, "by DFT, until clearly higher": 1}, "in_PBE0-D3(BJ)": {"bonds_to_the_centre": [{"ligand": "H", "count": 1, "distances_Å": {"P–H": 1.427}, "bond_order": 0.98, "relaxed_force_constant_N_per_m": 319, "ligand's_intrinsic_charge_e": -0.02}, {"ligand": "tBu", "count": 1, "distances_Å": {"P–C": 1.869}, "bond_order": 0.96, "relaxed_force_constant_N_per_m": 247, "ligand's_intrinsic_charge_e": -0.11}], "angles_degrees": {"C–P–H": [95]}, "centre's_charge_e": {"intrinsic": 0.13, "Bader": 0.93}, "centre's_intrinsic_spin_population": 1.01, "dipole_moment_D": 1.46, "highest_filled_level_eV": -6.46, "orbital_gap_eV": 3.92, "zero_point_energy_kJ_per_mol": 339.3, "entropy_at_298_K_J_per_mol_K": 346, "strongest_harmonic_infrared_bands_[cm⁻¹,km/mol]": [[2357, 75], [3026, 56], [3035, 32], [3107, 33], [3123, 56]], "atoms_Å": "P 0.000 0.000 0.000; H 0.786 1.053 0.556; C 1.181 1.004 -2.310; C 1.107 -0.275 -1.480; C 2.504 -0.671 -1.008; C 0.500 -1.401 -2.312; H 1.627 1.823 -1.743; H 0.192 1.323 -2.647; H 1.797 0.835 -3.199; H 2.968 0.125 -0.423; H 3.145 -0.871 -1.874; H 2.481 -1.575 -0.395; H 0.432 -2.329 -1.740; H -0.503 -1.146 -2.660; H 1.121 -1.594 -3.192"}}, {"species": "H", "name": "hydrogen atom", "formula": "H", "smiles": "[H]", "spin": "doublet", "⟨S²⟩_in_ωB97M-V": 0.75}], "run_times": ["search over shapes, conformers and spins, with the learned potential OrbMol-v2, 2 runs (15 to 16 atoms): 23 to 26 s each on 4 vCPUs (AMD EPYC).", "PBE0-D3(BJ) relaxations and vibrations, in the DFT code, 3 runs (1 to 16 atoms): 4 to 151 s each on 4 vCPUs (AMD EPYC, Intel Xeon).", "single points in four functionals, with PBE0's charges and bond orders, in the DFT code, 3 runs (1 to 16 atoms): 7 to 118 s each on 4 vCPUs (AMD EPYC, Intel Xeon).", "CCSD(T) in a triple-zeta basis, and MP2 in a quadruple-zeta one, in the DFT code, 2 runs (15 to 16 atoms): 50 to 236 s each on 16 vCPUs (AMD EPYC).", "CCSD(T) in a triple-zeta basis, and MP2 in a quadruple-zeta one, in the DFT code (1 atoms): 2 s on 4 vCPUs (AMD EPYC).", "PBE0-D3(BJ) single points of the two unrelaxed fragments, in the DFT code (15 atoms): 10 s on 4 vCPUs (AMD EPYC)."]}